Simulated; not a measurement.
{"step": "cyclo[CH(SiCl)CHCHCHCH]* → cyclo[CH(Si)CHCHCHCH]* + Cl*", "face": "C54-TiSi₂(131)", "about": "Part of a network of reactions for the thermal atomic layer deposition of TiSi2 on itself. The slab was cut from the crystal at rev-vdW-DF2's lattice (a = 4.805, b = 8.267, c = 8.541 Å), and is 7.5 Å thick, with its lowest 50% of atoms held and Si and Ti outermost. In rev-vdW-DF2 its surface energy is 10% above that of the lowest face that was tried, (111), at chemical potentials midway between those of the film's equilibria with its two neighbouring solids. In rev-vdW-DF2's tests of this slab with Cl, CO and an adatom, a finer k-mesh than the energies' moved an energy of adsorption by up to 0.01 eV (0.8%), a wider cell (where the site was the same) by 0.008 eV (0.5%), and more held layers by 0.01 eV (0.7%), where the percentages are of those energies' mean size. By rev-vdW-DF2's static energies this ending would take up more Si even at the film's Si-poor limit, so a lone fragment here binds to a face that would probably be partly covered. The film is taken to be this form of the crystal, though it may grow in another, or be amorphous.", "method": "Plane-wave PAW DFT in our DFT code. rev-vdW-DF2 made the structures and vibrations, from starts that learned potentials proposed, and r²SCAN+rVV10, optB88-vdW and RPBE are single points on those structures. optB88-vdW is close kin to rev-vdW-DF2, so their agreement shows little, and RPBE has no dispersion, so it binds large fragments too weakly. A star marks what is adsorbed. Each fragment is alone in its cell on a clean face, where a film that grows is crowded and rough. Energies are electronic, with no zero-point energy unless they say so. The slab is Ti24Si48, with its lowest 36 atoms held, in a cell of 1.11 nm² by 25 Å, with a dipole correction. Its k-mesh is 2×2 shifted for structures and 3×3 shifted for energies, which are extrapolated from a Gaussian smearing of 0.2 eV. Each energy had a search for lower electronic states. rev-vdW-DF2's also tested for a magnet, and the other methods have spin only where it found one. Wavenumbers are with the slab held still, so by the reduced mass the stretch of a bond to one of its atoms is too low, by up to about half where that atom is much the lighter. Reactants and products are each at their lowest found, and apart, from runs that aren't among those timed here. Atoms count as bonded within 1.22 times the sum of their covalent radii plus 0.1 Å, and hollows of different stacking aren't told apart.", "search": "The learned potential PET-MAD began 18 scans and 40 guesses with the bonds half made, and refined the lowest, which it also tried at 24 other places. Another learned potential climbed from 32 copies of the lowest tops. DFT tried 3 of the lowest paths, and a lower one may exist. Moves between sites and conformers are taken to be faster than the step. One calculator jumped between all these structures, which is the likely cause of any warning on its trajectory's energy.", "known_errors": ["Against 15 barriers of small molecules on Ru, Rh, Ir and NiAl, derived from measurements (three are those of functionals that match molecular beams, one of them RPBE), the mean absolute error was 0.41 eV (46% of the mean size) in rev-vdW-DF2, 0.50 (55%) in r²SCAN+rVV10, 0.35 (39%) in optB88-vdW and 0.16 (18%) in RPBE. On average rev-vdW-DF2 put the 7 from the gas 0.56 eV (77%) too low, the 5 splittings on the surface 0.29 eV (31%) too low and the 3 recombinations 0.28 eV (22%) too high. In rev-vdW-DF2, 29 differences between them of over 0.2 eV (0.87 on average) were 58% off, and 86% had the right sign. So rev-vdW-DF2 missed our pass mark (0.2 eV and 25%, with differences under 50% off and 85% right in sign). RPBE met it. Trends between faces are barely tested. No measured case had a halogen, a precursor or a large ligand, or was on Mo or a silicide.", "A random 162 steps were searched again on PET-MAD alone, about three times as hard and from another seed. In rev-vdW-DF2 its top was over 0.1 eV lower (about 14% of a typical barrier) in 24, and that much higher in 11. Only 10 of the lower ones were converged saddles that lead to the products, and those were at most 0.5 eV lower.", "As a test of the program alone, VASP made r²SCAN+rVV10 single points on the same structures for 1099 steps of smaller fragments without spin. Its barriers differed from our DFT code's by a mean 0.004 eV (0.6% of their mean size), and by at most 0.03."], "outcome": "The top is a saddle that was converged on DFT's forces, with a negative curvature along its mode. DFT relaxations from its two sides gave the structures before and after it. Those could stop at 0.05 eV/Å, so either may be a shelf and no true minimum.", "top_above_the_reactants_eV": {"rev-vdW-DF2": 0.41, "r²SCAN+rVV10": 0.44, "optB88-vdW": 0.39, "RPBE": 0.38, "range": "0.06 eV, 15% of their mean size (0.05 eV without RPBE)"}, "reaction_energy_eV": {"rev-vdW-DF2": -0.89, "r²SCAN+rVV10": -1.02, "optB88-vdW": -1.02, "RPBE": -1.33, "range": "0.44 eV, 41% of their mean size (0.13 eV without RPBE)", "signs": "agree"}, "rates": {"about": "By transition-state theory, at kT/h over the highest in free energy of the top and the two sides, with no tunnelling, diffusion or count of equivalent paths. Where two fragments meet, a constant is per site, and is to be multiplied by both coverages. The adsorbate's atoms vibrate harmonically on a rigid slab, with imaginary modes and those under 50 cm⁻¹ raised to that, which understates the entropy of what is loosely bound.", "°C": [200, 300, 400], "forward": {"rev-vdW-DF2_zero_point_change_to_the_top_eV": -0.02, "rev-vdW-DF2_prefactor_over_the_top_at_300_°C_per_s": "4.0e+12", "log10_rate_constant_per_s": {"rev-vdW-DF2": [8.4, 9.2, 9.7], "r²SCAN+rVV10": [8.1, 8.9, 9.5], "optB88-vdW": [8.7, 9.4, 9.9], "RPBE": [8.8, 9.5, 9.9], "range": [0.7, 0.6, 0.4], "range_without_RPBE": [0.6, 0.5, 0.4]}}, "backward": {"rev-vdW-DF2_zero_point_change_to_the_top_eV": -0.05, "rev-vdW-DF2_prefactor_over_the_top_at_300_°C_per_s": "2.1e+11", "log10_rate_constant_per_s": {"rev-vdW-DF2": [-2.0, 0.3, 1.9], "r²SCAN+rVV10": [-3.7, -1.1, 0.8], "optB88-vdW": [-3.1, -0.6, 1.2], "RPBE": [-6.4, -3.3, -1.1], "range": [4.4, 3.6, 3.0], "range_without_RPBE": [1.7, 1.4, 1.1]}}}, "in_rev-vdW-DF2": {"apart": {"cyclo[CH(SiCl)CHCHCHCH]*": "Cl to 1 Ti; Si to 2 Si and 2 Ti; C to 1 Si; C to 2 Ti; C to 1 Ti (×2)", "Cl*": "Cl to 1 Ti", "cyclo[CH(Si)CHCHCHCH]*": "Si to 3 Si and 2 Ti; C to 1 Ti (×2)"}, "along_the_path": {"before": {"eV_against_the_top_on_the_structures_mesh": -0.04, "parting_Cl1–Si2_Å": 2.34, "bonded": "Cl to 1 Ti; Si to 2 Si and 2 Ti; C to 1 Si; C to 1 Ti (×3)"}, "top": {"eV_against_the_top_on_the_structures_mesh": 0.0, "parting_Cl1–Si2_Å": 2.77, "bonded": "Cl to 1 Ti; Si to 2 Si and 2 Ti; C to 1 Si; C to 1 Ti (×3)"}, "after": {"eV_against_the_top_on_the_structures_mesh": -0.05, "parting_Cl1–Si2_Å": 3.36, "bonded": "Cl to 1 Ti; Si to 2 Si and 2 Ti; C to 1 Si and 1 Ti; C to 1 Ti (×3)"}}, "at_the_top": {"bonds_to_the_slab_Å": {"Cl1–Ti(s)": [2.37], "Si2–Si(s)": [2.32, 2.44], "Si2–Ti(s)": [2.52, 2.75], "C5–Si(s)": [2.11], "C7–Ti(s)": [2.35], "C9–Ti(s)": [2.65], "C11–Ti(s)": [2.26]}, "own_bonds_Å": {"Si2–C3": 1.96, "C3–C5": 1.57, "C5–C7": 1.48, "C7–C9": 1.42, "C3–C11": 1.52, "C9–C11": 1.41}, "bader_charge_e": -1.38, "bader_charges_e": {"Cl1": -0.63, "Si2": 0.59, "C3": -0.56, "C5": -0.42, "C7": -0.22, "C9": -0.1, "C11": -0.26}, "work_function_eV": {"clean": 4.38, "with_it": 4.31}, "d_band_centre_of_the_bonded_atoms_when_clean_eV": 1.09, "largest_move_of_a_slab_atom_Å": 0.28, "wavenumbers_cm-1": "53i 72 99 122 170 217 225 242 257 302 328 406 559 568 634 659 732 774 829 879 926 954 987 1022 1039 1055 1135 1201 1255 1335 1384 2861 3017 3050 3088 3122", "structure_Å": "Cl1 0.00 0.00 2.46; Si2 -0.36 -2.46 1.24; C3 -1.46 -3.63 2.35; H4 -1.14 -3.57 3.41; C5 -1.23 -5.08 1.80; H6 -0.35 -5.61 2.17; C7 -2.54 -5.77 1.96; H8 -2.64 -6.78 2.35; C9 -3.53 -4.76 2.13; H10 -4.59 -4.98 2.27; C11 -2.96 -3.47 2.20; H12 -3.50 -2.61 2.61; Ti(s) 0.27 -0.03 0.10; Si(s) -1.38 -1.83 -0.75; Ti(s) 1.28 -2.98 -0.60; Si(s) -0.67 -4.45 -0.13; Ti(s) -2.44 -6.13 -0.37; Ti(s) -3.39 -3.20 -0.01"}}, "run_times": ["a search for a fragment's poses with the learned potential PET-MAD (84 atoms): 989 s on 16 vCPUs (Intel Xeon).", "a search for a step's saddles with the learned potential PET-MAD (84 atoms): 376 s on 16 vCPUs (AMD EPYC).", "rev-vdW-DF2 search for a saddle and its ends in our DFT code, with the learned potential PET-MAD choosing the steps, 2 runs (84 atoms): 286 to 1,055 s each on 16 vCPUs (AMD EPYC).", "rev-vdW-DF2 relaxation of a slab in our DFT code (72 atoms): 31 s on 16 vCPUs (AMD EPYC).", "rev-vdW-DF2 single point on a slab in our DFT code, with a search for lower electronic states, 3 runs (72 to 84 atoms): 14 to 344 s each on 16 vCPUs (AMD EPYC).", "r²SCAN+rVV10 single point on a slab in our DFT code, with a search for lower electronic states, 2 runs (72 to 84 atoms): 104 to 141 s each on 16 vCPUs (AMD EPYC).", "optB88-vdW single point on a slab in our DFT code, with a search for lower electronic states, 2 runs (72 to 84 atoms): 31 to 64 s each on 16 vCPUs (AMD EPYC).", "RPBE single point on a slab in our DFT code, with a search for lower electronic states, 2 runs (72 to 84 atoms): 25 to 40 s each on 16 vCPUs (AMD EPYC, Intel Xeon).", "searches for saddles and their ends with a learned potential, and not DFT (84 atoms): 8 s on one shared H100.", "rev-vdW-DF2 force constants of an adsorbate by finite differences in our DFT code, 2 runs (84 atoms): 405 to 1,126 s each on 16 vCPUs (AMD EPYC, Intel Xeon)."]}